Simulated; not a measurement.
{"formula": "Ta5VW4", "space_group": "P4/mmm", "property": "plasma frequency and Fermi velocity", "method": {"name": "r²SCAN", "program": "The DFT code and BoltzTraP2 26.3.1", "known_error": "In our tests on 28 metals, its plasma frequencies missed the measured ones by 13% in the median and were mostly too high, most of all in the magnets Fe and FeSn, at 1.7 and 2.6 times the measured."}, "notes": ["BoltzTraP2 interpolated the bands from 2772 irreducible k-points. The sums over the Fermi surface are at 300 K, without spin–orbit coupling. The plasma frequency is Drude's, unscreened. All electrons are taken to have one mean free path λ, which isn't calculated. Correlations that make electrons heavier are left out.", "These are the figures of the magnetic order that is given, and can change much with that order.", "The remaining notes are on the crystal's structure and ground state.", "r²SCAN can give a metal moments that are too large, or that the real one lacks, and can choose the wrong order."], "structure": {"cell": {"a": 3.227, "c": 16.033}, "sites": [["Ta", "1a", 0, 0, 0], ["Ta", "2g", 0, 0, 0.2013], ["Ta", "2g", 0, 0, 0.4009], ["V", "1d", 0.5, 0.5, 0.5], ["W", "2h", 0.5, 0.5, 0.1006], ["W", "2h", 0.5, 0.5, 0.3027]], "relaxed_in": "r²SCAN", "starting_structure": "a calculated one from the Alexandria database"}, "values": {"plasma_frequency_eV": 5.08, "rms_fermi_velocity_1e5_m_per_s": 4.37, "resistivity_times_mean_free_path_1e-16_ohm_m2": 9.26, "lowest_plasma_frequency_eV": 3.79, "highest_plasma_frequency_eV": 5.62, "resistivity_times_mean_free_path_along_best_axis_1e-16_ohm_m2": 7.5, "resistivity_times_mean_free_path_along_worst_axis_1e-16_ohm_m2": 17.4}, "ground_state": {"method": "r²SCAN", "program": "dft", "energy_above_hull_meV_per_atom": 35, "magnetic_order": "antiferromagnetic"}, "notes_on_the_results": {"notes": ["The plasma frequency is 5.62 eV in the ab plane and 3.79 along c, with a root mean square of 5.08. On their own k-mesh, these sums have 0.87 states per eV and atom at the Fermi level.", "The resistivity times λ is 7.50 × 10⁻¹⁶ Ω m² in the ab plane and 17.4 along c, with a harmonic mean of 9.26."]}, "run_times": {"this_property": ["r²SCAN single point with band energies, 21 runs (20 atoms, 256 k-points, spin-polarised): from 29 s (bands at 30 k-points) to 2.8 min (bands at 320 k-points) on 16 vCPUs (AMD EPYC), summing to 32 min.", "BoltzTraP2, band interpolation and Boltzmann transport, 6 runs (20 atoms, 42 bands): from 12 s (30 irreducible k-points) to 77 s (2,772 irreducible k-points) on 4 vCPUs (AMD EPYC), summing to 2.6 min.", "Together these used 8.7 vCPU-hours."]}}